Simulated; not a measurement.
{"formula": "SrCu(HF2)F4", "space_group": "P-1", "property": "effective masses", "method": {"name": "r²SCAN without spin–orbit coupling or phonons, as the bare bands' conductivity masses, averaged over each edge's carriers at 300 K", "program": "The DFT code and BoltzTraP2 26.3.1"}, "notes": ["A carrier's mass is the harmonic mean over directions.", "The distance to the next band is the least at one k-point, among the states within 0.1 eV of the edge.", "Values are capped at 50 mₑ. A heavier mass is only rough, and the interpolation's noise can make it far too light.", "Coordinates of k are in the reciprocal axes of the conventional cell.", "The remaining notes are on the crystal's structure and ground state.", "In our tests on oxides and fluorides of Cu or Ag that is beyond divalent, the gap in r²SCAN was typically 45 to 65% narrower than HSE06's, which may itself be too wide."], "caution": "Some of these results are doubtful; see the notes after them.", "structure": {"cell": {"a": 4.344, "b": 4.887, "c": 5.69, "alpha": 96.74, "beta": 112.47, "gamma": 89.71}, "sites": [["Sr", "1a", 0, 0, 0], ["Cu", "1g", 0, 0.5, 0.5], ["H", "1e", 0.5, 0.5, 0], ["F", "2i", 0.1184, 0.6111, 0.2634], ["F", "2i", 0.1951, 0.1914, 0.4686], ["F", "2i", 0.4595, 0.7137, 0.9321]], "relaxed_in": "r²SCAN", "starting_structure": "a calculated one from the Alexandria database"}, "values": {"electron_mass_mₑ": 8.7, "electron_masses_by_direction_mₑ": {"at 14° from [1−10]": 4.3, "at 13° from [10−1]": 9.6, "at 16° from [111]": "over 50"}, "electron_density_of_states_mass_mₑ": 17, "effective_density_of_conduction_states_at_300_K_per_cm3": 1.7e+21, "conduction_bottom_at": "near k = (0.31, 0.3, 0.19)", "distance_to_the_next_conduction_band_eV": "over 5", "hole_mass_mₑ": 9.1, "hole_masses_by_direction_mₑ": {"at 7° from b": 5.5, "at 8° from a": 8.0, "at 3° from the normal to the ab plane": 43}, "hole_density_of_states_mass_mₑ": 10, "effective_density_of_valence_states_at_300_K_per_cm3": 8.5e+20, "valence_top_at": "zone-boundary point k = (0, 0.5, −0.5)", "distance_to_the_next_valence_band_eV": 0.08}, "ground_state": {"method": "r²SCAN", "program": "dft", "energy_above_hull_meV_per_atom": 39, "magnetic_order": "none"}, "notes_on_the_results": {"notes": ["Electrons, whose edge lies at a point near k = (0.31, 0.3, 0.19): 4.28 mₑ at 14° from [1−10], 9.55 at 13° from [10−1] and 130 at 16° from [111], with a harmonic mean of 8.67. Their density-of-states mass, with all bands and valleys, is 16.5 mₑ. At the edge's own wavevector, the next band lies 7.86 eV higher. Among the states within 0.1 eV of the edge, that vertical distance falls to about 5.76 eV.", "HSE06 puts the conduction bottom at zone-boundary point k = (0.5, 0.5, −0.5), so the electrons' masses may differ from these.", "The gap of these bands, 1.85 eV, is well under HSE06's with spin–orbit coupling, 3.91, but HSE06 can overstate the gaps of such compounds, so either may be the nearer."], "on_the_method": {"known_error": "We have no test on bands as narrow as its electrons' and holes', whose masses depend strongly on the functional, and whose real carriers often hop as small polarons."}}, "run_times": {"this_property": ["r²SCAN single point with band energies, 4 runs (9 atoms, 96 k-points): from 6 s (bands at 281 k-points) to 12 s (bands at 320 k-points) on 16 vCPUs (Intel Xeon), summing to 31 s.", "r²SCAN single point with band energies (9 atoms, 96 k-points, bands at 1 k-point): 12 s on 4 vCPUs (Intel Xeon).", "BoltzTraP2, band interpolation and Boltzmann transport (9 atoms, 4 bands, 545 irreducible k-points): 7 s on 4 vCPUs (AMD EPYC).", "Together these used 9.5 vCPU-minutes."]}}